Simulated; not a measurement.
{"film": "amorphous Ta₂O₅", "guest": "Ir", "charge": "0", "method": "Plane-wave PAW DFT in our DFT code, at Γ, in fixed periodic cells with one added atom of the guest. Many starts were proposed by a learned potential, and r²SCAN found every structure here, with a cutoff of 330 eV, coarse grids and a held total spin. Energies are single points at those structures, with a free spin and the program's search for lower electronic states, in r²SCAN, r²SCAN+rVV10 and PBEsol at 570 eV, and in HSE06 and DD-PBE0 at 510 eV. (The cutoffs are smooth, and the program's warnings quote their upper ends, 10% higher.) Another method may prefer another site, spin or path than r²SCAN's. DD-PBE0 is PBE0 with 1/ε∞ of exact exchange, here 0.23. A full shell with a wide gap was tested for a magnetic state only in r²SCAN. There is no spin–orbit coupling, and no thermal or zero-point term. A cell's highest filled and lowest empty Kohn–Sham levels are given where they lie at the guest, shifted for its images, which can put them outside the gap.", "cells": "The film is modelled by 6 periodic cells, with no surface, which were chosen from 8 for a low energy and a wide gap. First the learned potential PET-MAD-S 1.6 quenched them from the melt at a median rate of about 70 K/ps, with springs to keep hot anions from pairing. r²SCAN, in an earlier build of our DFT code, then aged each by keeping whichever of over 100 local disturbances lowered it, and r²SCAN+rVV10 relaxed it to zero stress. This record uses 3 of them.", "check_against_measurements": "This film and charge haven't been checked. In the method's main check, which it missed, singly charged ions' barriers in SiO₂ and As₂Se₃ were about a quarter too low. Six looser comparisons were from 56% too low to 31% too high, and four disputed or doubtful measurements were missed by factors of 2 to 9.", "known_errors": "Cells' barriers scatter by a median 21% of their mean. A missed chain leaves a barrier too high, and a missed site too low. Searched twice as hard from another seed, 11 barriers under 2.8 eV moved by a mean of 7% (37% at worst). Higher ones are usually too high: 11 moved by a mean of 12% (39% at worst), mostly downwards. The RPA, at r²SCAN's structures, differed from 113 full shells' barriers by a mean of 4%, and VASP's r²SCAN from 14 barriers by 1%. In cells four times as large, 9 barriers at charge +1 moved by a mean of 1.4%, and 3 other saddles weren't found again. Real films have rarer and deeper traps, and other defects, than a few small cells do.", "film_alone": {"atoms_in_a_cell": {"O": 75, "Ta": 30}, "density_g_per_cm3": 7.82, "r²SCAN_permittivity_at_Γ_as_a_median_of_three_cells": {"static": 22.33, "optical": 4.35}, "gap_at_Γ_eV": {"r²SCAN": 3.74, "r²SCAN+rVV10": 3.73, "PBEsol": 3.27, "HSE06": 4.81, "DD-PBE0": 5.39}}, "definitions": "A cell's barrier is the highest top on the lowest chain of hops found that takes the guest from its lowest site to a site at least 10 Å away, and counts from the lowest site. The search, in r²SCAN, pulled the guest from the low sites in many directions, ran elastic bands between some of them, converged the saddles that mattered, and relaxed to both sides of each. The other methods were run only at the first site and r²SCAN's one or two highest tops, so they can miss their own highest. It's that atom's own barrier, with no field and no other defect. The charge is the whole cell's, and the barrier has no correction for its images. The film's strain energy is that of its atoms as they stand, with the guest taken away, over the untouched film. Its lasting change compares the last site with the first, each emptied and relaxed. Two of the film's atoms count as bonded up to 0.33 Å over their covalent radii's sum, unless both are Si, Ge, B or P and they share two or more N, O or C neighbours. A bond is listed as broken or made only if their distance also changes by over 0.5 Å, and a metal's contacts with metals, Si or Ge aren't listed.", "this_charge's_mean_energy_over_the_stablest_at_mid-gap_eV": {"r²SCAN": 1.32, "HSE06": 2.18}, "mean_barrier_eV": {"r²SCAN": 1.5, "r²SCAN+rVV10": 1.51, "PBEsol": 1.51, "HSE06": 1.46, "DD-PBE0": 1.46}, "methods_spread_percent_of_r²SCAN's": 3, "methods_agree_on_the_cells'_order": true, "rates": {"about": "log₁₀ of the rate a second of such a move, from each method's mean barrier, with an assumed prefactor of 10¹³ a second, no field, and the film and the charge unchanged. An error of 0.2 eV is 1.5 powers of ten at 400 °C.", "100 °C": {"r²SCAN": -7.3, "r²SCAN+rVV10": -7.4, "PBEsol": -7.4, "HSE06": -6.7, "DD-PBE0": -6.7, "r²SCAN's_slowest_and_fastest_cells": [-10.1, -3.6]}, "400 °C": {"r²SCAN": 1.8, "r²SCAN+rVV10": 1.7, "PBEsol": 1.7, "HSE06": 2.1, "DD-PBE0": 2.1, "r²SCAN's_slowest_and_fastest_cells": [0.2, 3.8]}}, "by_cell": {"cell 1": {"search": "320 pulls and 17 bands met 140 sites and 36 converged saddles, in 9,632 force calls, of which the last 3,842 gained little or nothing.", "barrier_eV": {"r²SCAN": 1.57, "r²SCAN+rVV10": 1.58, "PBEsol": 1.55, "HSE06": 1.56, "DD-PBE0": 1.55}, "r²SCAN": {"lowest_site": {"film's_bonds_changed": "none", "neighbours_Å": "O 2.02, O 2.04, O 2.19, Ta 2.58", "guest's_Bader_charge_e": 0.27, "cell's_moment_μB": 1.0, "guest's_Hirshfeld_moment_μB": 0.72, "highest_filled_level": {"over_the_film's_valence_edge_eV": 1.72, "share_on_the_guest": 0.67}, "lowest_empty_level": {"over_the_film's_valence_edge_eV": 2.97, "share_on_the_guest": 0.55}, "film's_strain_energy_eV": 2.2, "atoms_within_3.6_Å_of_the_guest_xyz": "O -1.44 1.38 0.28; O 1.52 -1.36 -0.12; O -1.82 -1.19 0.23; Ta 2.24 -0.17 1.27; Ta -0.54 1.84 1.91; O -0.49 -0.42 -2.69; O 1.20 0.92 2.58; Ta 0.92 0.73 -2.95; Ta -3.19 0.25 -0.02; O 0.17 2.27 -2.26; O 3.16 1.21 0.43; O 0.75 3.05 1.33; O 2.73 0.95 -2.12; O -0.21 -3.58 -0.11"}, "highest_top": {"distance_from_the_lowest_site_Å": 7.0, "film's_bonds_changed_since_then": {"made": {"Ta–O": 1}}, "neighbours_Å": "O 1.91, O 2.19, O 2.53, Ta 2.85", "guest's_Bader_charge_e": 0.27, "cell's_moment_μB": 1.0, "guest's_Hirshfeld_moment_μB": 0.85, "highest_filled_level": {"over_the_film's_valence_edge_eV": 1.72, "share_on_the_guest": 0.82}, "lowest_empty_level": {"over_the_film's_valence_edge_eV": 3.3, "share_on_the_guest": 0.6}, "film's_strain_energy_eV": 2.56, "atoms_within_3.6_Å_of_the_guest_xyz": "O -1.62 -0.98 0.30; O 2.06 -0.47 -0.57; O 1.57 1.64 1.12; Ta -2.57 0.71 0.29; Ta -0.54 1.82 -2.13; O 1.34 1.54 -2.17; O -2.08 2.07 -0.89; Ta 2.96 0.49 0.84; O -0.29 -3.14 0.41; O 0.16 0.62 3.14; O -1.56 0.32 -2.87; O 2.59 -0.87 2.22; O -2.62 1.26 2.09"}, "hops": [{"top_eV": 1.47, "neighbours_at_the_top_Å": "O 2.02, O 2.07, O 2.37", "next_site_eV": 0.89, "neighbours_there_Å": "O 1.96, O 1.99", "guest_moves_Å": 1.9, "film's_largest_move_Å": 0.7, "lesser_sites_passed": 1}, {"top_eV": 1.51, "neighbours_at_the_top_Å": "O 1.96, O 2.24, O 2.28, Ta 2.54", "next_site_eV": 0.98, "neighbours_there_Å": "O 2.02, O 2.05, O 2.45, Ta 2.52, Ta 2.62", "guest_moves_Å": 3.3, "film's_largest_move_Å": 0.5, "lesser_sites_passed": 3}, {"top_eV": 1.38, "neighbours_at_the_top_Å": "O 2.00, O 2.13, O 2.22, Ta 2.55", "next_site_eV": 0.9, "neighbours_there_Å": "O 1.96, O 1.97, O 2.49", "guest_moves_Å": 1.2, "film's_largest_move_Å": 0.5}, {"top_eV": 1.47, "neighbours_at_the_top_Å": "O 2.01, O 2.05, O 2.27", "next_site_eV": 0.96, "neighbours_there_Å": "O 1.97, O 2.00, O 2.51", "guest_moves_Å": 1.1, "film's_largest_move_Å": 0.4}, {"top_eV": 1.57, "neighbours_at_the_top_Å": "O 1.91, O 2.19, O 2.53, Ta 2.85", "next_site_eV": 1.15, "neighbours_there_Å": "O 2.02, O 2.06, O 2.57", "guest_moves_Å": 2.3, "film's_largest_move_Å": 0.4, "lesser_sites_passed": 2}, {"top_eV": 1.33, "neighbours_at_the_top_Å": "O 1.95, O 2.18, O 2.19", "next_site_eV": 0.54, "neighbours_there_Å": "O 2.01, O 2.02, O 2.18, Ta 2.55", "guest_moves_Å": 1.8, "film's_largest_move_Å": 0.8, "lesser_sites_passed": 1}], "film's_bonds_changed_at_the_end": "none", "lasting_change_in_the_film_eV": 0.0}}, "cell 2": {"search": "589 pulls and 26 bands met 184 sites and 43 converged saddles, in 16,670 force calls, of which the last 3,848 gained little or nothing.", "barrier_eV": {"r²SCAN": 1.71, "r²SCAN+rVV10": 1.72, "PBEsol": 1.6, "HSE06": 1.6, "DD-PBE0": 1.61}, "r²SCAN": {"lowest_site": {"film's_bonds_changed": {"broken": {"Ta–O": 1}, "made": {"Ta–O": 1}}, "neighbours_Å": "O 1.94, O 2.04, O 2.33", "guest's_Bader_charge_e": 0.29, "cell's_moment_μB": 1.0, "guest's_Hirshfeld_moment_μB": 0.74, "highest_filled_level": {"over_the_film's_valence_edge_eV": 1.2, "share_on_the_guest": 0.53}, "lowest_empty_level": {"over_the_film's_valence_edge_eV": 2.6, "share_on_the_guest": 0.59}, "film's_strain_energy_eV": 1.99, "atoms_within_3.6_Å_of_the_guest_xyz": "O 1.58 0.61 0.94; O -1.49 0.07 -1.40; O 0.31 -2.26 -0.48; Ta -2.26 1.33 -0.17; Ta 1.70 1.91 -0.76; Ta 0.93 -0.02 2.62; O 0.39 1.79 -2.26; O -0.81 -1.00 2.71; O -1.75 2.06 1.62; O 0.69 3.04 0.45; O 2.79 0.41 -1.55; Ta -0.62 0.67 -3.36; O -3.47 0.18 0.56; O 1.80 -1.63 2.61; O 0.57 -0.71 -3.47"}, "highest_top": {"distance_from_the_lowest_site_Å": 3.0, "film's_bonds_changed_since_then": {"made": {"Ta–O": 2}}, "neighbours_Å": "O 1.99, O 2.10, O 2.43, Ta 2.54, Ta 2.54, O 2.61", "guest's_Bader_charge_e": 0.31, "cell's_moment_μB": 1.0, "guest's_Hirshfeld_moment_μB": 0.75, "highest_filled_level": {"over_the_film's_valence_edge_eV": 1.92, "share_on_the_guest": 0.56}, "lowest_empty_level": {"over_the_film's_valence_edge_eV": 3.42, "share_on_the_guest": 0.49}, "film's_strain_energy_eV": 2.14, "atoms_within_3.6_Å_of_the_guest_xyz": "O -1.19 -1.58 0.22; O -0.16 1.98 0.69; O 1.88 0.90 -1.24; Ta -2.10 -0.50 -1.33; Ta 0.31 -2.01 1.51; O -0.88 1.51 -1.94; O 1.69 -2.20 -0.22; O 1.94 -0.91 1.91; Ta 0.88 2.45 -1.21; O -0.34 -1.72 -2.51; O -3.05 1.06 -0.68; O -0.72 -1.49 3.02; O -2.04 1.35 2.46; Ta 1.35 -2.53 -2.11"}, "hops": [{"top_eV": 1.48, "neighbours_at_the_top_Å": "O 2.05, O 2.10, O 2.12, O 2.20, Ta 2.62", "next_site_eV": 1.0, "neighbours_there_Å": "O 2.00, O 2.02, O 2.21", "guest_moves_Å": 3.4, "film's_largest_move_Å": 0.8, "lesser_sites_passed": 6}, {"top_eV": 1.71, "neighbours_at_the_top_Å": "O 1.99, O 2.10, O 2.43, Ta 2.54, Ta 2.54, O 2.61", "next_site_eV": 0.77, "neighbours_there_Å": "O 1.96, O 1.96, O 2.47, Ta 2.54", "guest_moves_Å": 1.7, "film's_largest_move_Å": 0.5}, {"top_eV": 1.64, "neighbours_at_the_top_Å": "O 1.92, O 2.20, O 2.40, O 2.44, Ta 2.55", "next_site_eV": 0.55, "neighbours_there_Å": "O 1.96, O 1.96, O 2.33", "guest_moves_Å": 4.6, "film's_largest_move_Å": 1.0, "lesser_sites_passed": 5}, {"top_eV": 1.6, "top_is": "a site with next to no barrier beside it", "neighbours_at_the_top_Å": "O 2.00, O 2.14, O 2.40, O 2.49", "next_site_eV": 0.15, "neighbours_there_Å": "O 1.93, O 2.02, O 2.34", "guest_moves_Å": 1.8, "film's_largest_move_Å": 1.6, "lesser_sites_passed": 3}, {"top_eV": 1.62, "neighbours_at_the_top_Å": "O 2.11, O 2.15, O 2.40, Ta 2.42, O 2.42", "next_site_eV": 0.35, "neighbours_there_Å": "O 2.01, O 2.06, Ta 2.44, O 2.49", "guest_moves_Å": 3.8, "film's_largest_move_Å": 0.5, "lesser_sites_passed": 3}, {"top_eV": 0.84, "neighbours_at_the_top_Å": "O 2.01, O 2.08, O 2.34", "next_site_eV": 0.38, "neighbours_there_Å": "O 2.01, O 2.02, Ta 2.44", "guest_moves_Å": 1.4, "film's_largest_move_Å": 1.0}], "film's_bonds_changed_at_the_end": {"made": {"Ta–O": 1}}, "lasting_change_in_the_film_eV": 0.0}}, "cell 3": {"search": "461 pulls and 17 bands met 247 sites and 46 converged saddles, in 16,282 force calls, of which the last 4,229 gained little or nothing.", "barrier_eV": {"r²SCAN": 1.23, "r²SCAN+rVV10": 1.24, "PBEsol": 1.38, "HSE06": 1.21, "DD-PBE0": 1.21}, "r²SCAN": {"lowest_site": {"film's_bonds_changed": "none", "neighbours_Å": "O 1.91, O 1.97, Ta 2.54, Ta 2.98, Ta 3.08", "guest's_Bader_charge_e": 0.12, "cell's_moment_μB": 1.0, "guest's_Hirshfeld_moment_μB": 0.77, "highest_filled_level": {"over_the_film's_valence_edge_eV": 1.22, "share_on_the_guest": 0.54}, "lowest_empty_level": {"over_the_film's_valence_edge_eV": 2.65, "share_on_the_guest": 0.64}, "film's_strain_energy_eV": 2.34, "atoms_within_3.6_Å_of_the_guest_xyz": "O 0.32 0.71 -1.74; O -0.39 -1.17 1.53; Ta -1.16 -2.26 -0.10; O -1.11 -1.42 -2.03; Ta -0.52 0.37 2.81; O 2.55 -0.91 1.03; Ta 2.13 -2.06 -0.37; O 1.32 0.95 2.61; Ta 2.62 1.06 1.21; O 1.76 -1.34 -2.20; O 0.54 -3.06 -0.51; O -0.30 3.09 -0.77; O -2.37 0.47 2.24; Ta -0.66 2.29 -2.43; O 2.01 2.74 0.63; Ta 0.20 -0.67 -3.42; O -2.87 -1.91 0.99"}, "highest_top": {"distance_from_the_lowest_site_Å": 9.0, "film's_bonds_changed_since_then": {"broken": {"Ta–O": 2}, "made": {"Ta–O": 1}}, "neighbours_Å": "O 1.95, O 2.16, O 2.27, Ta 2.45", "guest's_Bader_charge_e": 0.28, "cell's_moment_μB": 1.0, "guest's_Hirshfeld_moment_μB": 0.78, "highest_filled_level": {"over_the_film's_valence_edge_eV": 2.49, "share_on_the_guest": 0.58}, "film's_strain_energy_eV": 1.9, "atoms_within_3.6_Å_of_the_guest_xyz": "O 1.91 -0.15 0.40; O -1.88 -1.07 0.00; O -1.65 1.14 -1.06; Ta -1.34 -0.72 -1.92; O 0.57 1.49 2.45; O -2.21 0.54 2.07; O 0.18 -0.97 -3.04; O -0.49 -1.39 2.89; Ta 2.27 0.72 2.25; O 2.09 -2.20 -1.46; Ta 3.11 -0.61 -1.18; Ta -3.35 -0.01 0.68; O 0.49 2.42 -2.36; Ta -1.04 2.93 -1.45; O 2.81 1.31 -1.64"}, "hops": [{"top_eV": 1.17, "neighbours_at_the_top_Å": "O 1.92, O 2.07, Ta 2.43, O 2.46, Ta 2.50, O 2.54, O 2.66", "next_site_eV": 0.46, "neighbours_there_Å": "O 1.93, O 2.07, O 2.32, Ta 2.53, Ta 2.72, Ta 2.85", "guest_moves_Å": 2.5, "film's_largest_move_Å": 0.8, "lesser_sites_passed": 1}, {"top_eV": 1.17, "neighbours_at_the_top_Å": "O 1.99, O 2.12, O 2.19, Ta 2.48, O 2.60", "next_site_eV": 0.3, "neighbours_there_Å": "O 2.04, O 2.04, O 2.26, Ta 2.50", "guest_moves_Å": 3.6, "film's_largest_move_Å": 0.9, "lesser_sites_passed": 6}, {"top_eV": 1.08, "neighbours_at_the_top_Å": "O 2.04, O 2.10, O 2.33, Ta 2.58", "next_site_eV": 0.31, "neighbours_there_Å": "O 2.03, O 2.04, O 2.13, Ta 2.73", "guest_moves_Å": 3.0, "film's_largest_move_Å": 0.9, "lesser_sites_passed": 4}, {"top_eV": 0.99, "neighbours_at_the_top_Å": "O 1.94, O 1.98, Ta 2.58", "next_site_eV": 0.49, "neighbours_there_Å": "O 1.92, O 1.99, Ta 2.45, Ta 3.12", "guest_moves_Å": 1.3, "film's_largest_move_Å": 1.1, "lesser_sites_passed": 1}, {"top_eV": 1.23, "neighbours_at_the_top_Å": "O 1.95, O 2.16, O 2.27, Ta 2.45", "next_site_eV": 0.5, "neighbours_there_Å": "O 2.02, O 2.05, O 2.61, Ta 2.62, Ta 2.67", "guest_moves_Å": 1.1, "film's_largest_move_Å": 0.9, "lesser_sites_passed": 1}, {"top_eV": 1.09, "top_is": "a site with next to no barrier beside it", "neighbours_at_the_top_Å": "O 1.94, O 2.06, O 2.15", "next_site_eV": 1.09, "neighbours_there_Å": "O 1.94, O 2.06, O 2.15", "guest_moves_Å": 1.2, "film's_largest_move_Å": 0.9}], "film's_bonds_changed_at_the_end": "none", "lasting_change_in_the_film_eV": 0.0}}}, "run_times": ["further relaxations at one charge, in r²SCAN at the searches' cutoff, in our DFT code, 3 runs (106 atoms): 135 to 154 s each on one H100.", "a stretch of the search for hops, in r²SCAN at the searches' cutoff, in our DFT code, 3 runs (106 atoms): 2,364 to 3,920 s each on one H100.", "single points in r²SCAN, with the search for lower states, in our DFT code, 10 runs (105 to 106 atoms): 85 to 3,713 s each on 8 vCPUs (AMD EPYC 9755, Intel Xeon).", "single points in r²SCAN, then r²SCAN+rVV10, then PBEsol, with the search for lower states, in our DFT code, 9 runs (106 atoms): 270 to 401 s each on 8 vCPUs (AMD EPYC, AMD EPYC 9755, Intel Xeon).", "single points in HSE06, then DD-PBE0, with the search for lower states, in our DFT code, 9 runs (106 atoms): 29 to 47 s each on one H100.", "relaxations of the film with the guest taken out, in r²SCAN at the searches' cutoff, in our DFT code, 3 runs (105 atoms): 158 to 619 s each on 4 vCPUs (AMD EPYC 9755, Intel Xeon).", "bands that could complete a lower chain, in r²SCAN at the searches' cutoff, in our DFT code (106 atoms): 68 s on one H100."]}